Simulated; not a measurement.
{"formula": "Cs2WBr2Cl4", "space_group": "I4/mmm", "property": "refractive index and optical absorption", "method": {"name": "r²SCAN+U+rVV10 by independent particles, moved to HSE06's gap, without excitons, local fields, phonons or spin–orbit coupling", "program": "dft", "known_error": "We have no test on magnets, and in our tests on 54 other crystals with direct gaps over 1.2 eV, it missed the refractive index measured below the gap by 3% on average."}, "notes": ["In a magnet one shift for all transitions is crude, and those within an ion's own shell, which colour many such crystals, are missing. If p, d or f levels of W form a band edge, spin–orbit coupling mixes them, which can brighten a weak or forbidden transition, though not one that parity forbids, and can shrink the spread between polarisations.", "Spin–orbit coupling, which is left out, may change the gap and this spectrum.", "The onsets share the error of HSE06's gap. In our one test on a magnet of a 4d or 5d metal HSE06's gap was about 2 eV wider than the measured one, and in 44 magnetic insulators of 3d metals it missed by 0.7 eV on average.", "The remaining notes are on the crystal's structure and ground state.", "The magnetic orders were compared without spin–orbit coupling, which is strong on W, and can change which is lowest.", "r²SCAN+U+rVV10 can choose the wrong magnetic order, or give one to a crystal that really has none."], "caution": "The crystal's structure or ground state is in some doubt; see the notes after the results.", "structure": {"cell": {"a": 7.325, "c": 10.472}, "sites": [["Cs", "4d", 0, 0.5, 0.25], ["W", "2a", 0, 0, 0], ["Br", "4e", 0, 0, 0.2475], ["Cl", "8h", 0.2304, 0.2304, 0]], "relaxed_in": "r²SCAN+U+rVV10 (U = 3 eV on W)", "starting_structure": "a calculated one from the Alexandria database"}, "values": {"refractive_index_at_long_wavelengths": 1.92, "electronic_permittivity": 3.7, "refractive_index_at_589_nm": 2.01, "refractive_index_at_589_nm_by_polarisation": {"across c": 2.01, "along c": 1.99}, "birefringence_at_long_wavelengths": 0.003, "birefringence_at_589_nm": 0.022, "abbe_number": null, "onset_of_direct_absorption_at_1_per_μm_eV": 3.19, "onset_above_band_gap_eV": 1.79, "onset_of_direct_absorption_at_10_per_μm_eV": 3.25, "direct_absorption_at_589_nm_per_μm": 0, "efficiency_of_an_ideal_solar_cell_0.5_μm_thick_by_direct_absorption_percent": 2.4}, "ground_state": {"method": "r²SCAN+U+rVV10", "program": "dft", "energy_above_hull_meV_per_atom": 0, "magnetic_order": "antiferromagnetic"}, "notes_on_the_results": {"notes": ["Every transition is moved down by 0.22 eV, which makes the least direct gap 1.40 eV, as in HSE06. That is also its band gap.", "The transition across r²SCAN+U+rVV10's least direct gap is forbidden or nearly so: its Kane energy 2|p|²/m is under 0.01 eV. The first transition at that point whose mean Kane energy is 1 eV or more lies 1.83 eV higher.", "Direct absorption that is under 1 per μm, but can still matter in a thick piece, begins at the least direct gap of 1.40 eV.", "Some polarisation reaches 1 per μm at 3.18 eV, and at 3.42 eV all of them do, a spread of 0.24 eV. By axis, it is first reached at 3.18 eV across c and 3.42 eV along c.", "Up to 8 eV, the mean ε₂, smoothed by 0.1 eV, has peaks of 1.7 at 3.4 eV, 3.0 at 4.4 eV, 3.0 at 5.5 eV and 3.3 at 7.0 eV.", "The mean index rises by 0.0791 from 656 to 486 nm, for an Abbe number of 12.7, which doesn't count, since the crystal absorbs at or near those wavelengths.", "Sunlight (AM1.5G) offers 33.0 mA/cm² above the band gap of 1.40 eV, of which a film 500 nm thick on a mirror, with no reflection at its front, absorbs 2.5. With only the radiative loss of a perfect absorber with that gap, a film's efficiency would be 2.4%.", "The remaining notes are on the crystal's structure and ground state.", "The gap in r²SCAN+U+rVV10 may be too narrow, but a U on Mo or W can also open a gap in a crystal that is really a metal."]}, "run_times": {"this_property": ["HSE06 single point with band energies (18 atoms, 18 k-points, bands at 4 k-points, spin-polarised): 64 s on 16 vCPUs (Intel Xeon).", "HSE06 single point with band energies (18 atoms, 18 k-points, bands at 4 k-points, spin-polarised): 40 s on 32 vCPUs (Intel Xeon).", "PBEsol+U single point, 2 runs (18 atoms, 4 k-points, spin-polarised): 8 to 9 s each on 4 vCPUs (Intel Xeon).", "PBEsol+U search for the lowest filling of the orbitals (18 atoms, 4 k-points, spin-polarised, light settings): 37 s on 4 vCPUs (Intel Xeon).", "r²SCAN+U+rVV10 single point with independent-particle optics (18 atoms, 64 k-points, 182 bands, k·p interpolation between the k-points, spin-polarised): 69 s on 16 vCPUs (Intel Xeon).", "r²SCAN+U+rVV10 single point with independent-particle optics (18 atoms, 64 k-points, 1 k-point for the optics, 45 empty bands, spin-polarised): 36 s on 16 vCPUs (Intel Xeon).", "Together these used 70 vCPU-minutes."]}}